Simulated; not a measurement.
{"formula": "WMoS4", "space_group": "Amm2", "property": "point defect", "of": {"defect": "Ni on W's site"}, "method": {"name": "HSE06 supercell at one k-point, with the atoms held where r²SCAN+rVV10 left them after a search in PBEsol, and corrected for its size, with a higher spin's energy counted from its closed shell's by a second code", "program": "VASP 6.6.1, with our DFT code for the band gap and the permittivities, our DFT code for the energy of a higher spin against its closed shell, and pydefect 0.10.1 for the correction", "known_error": "Twelve levels of V to Ni in five semiconductors, none an oxide or halide, lay 0.2 eV too near the valence band on average and up to 0.75. None of those checks against measurement had a state whose energy was counted from its closed shell's by a second code, as one is here."}, "notes": ["Charges from +2 to −4 were calculated, in a supercell of 54 atoms whose images lie 9.5 Å apart. There, at one mean-value k-point, away from Γ, VASP relaxed 35 defect structures with PBEsol, and then, with r²SCAN+rVV10, the best at each charge that the defect held. A relaxation stops, often at its first step in the second functional, once it is predicted to gain under 4 meV more in the first or 8 meV in the second, and that gain is counted. One that runs out of steps may have up to 50 meV left. The size correction (after Kumagai and Oba) uses a static permittivity of 5.3 to 14.0 by axis.", "Only the nearest neighbours are listed, so longer bonds may be left out.", "The remaining notes are on the crystal's structure and ground state.", "The gap in r²SCAN+rVV10 is typically 20 to 30% too narrow, by our tests."], "caution": "The crystal's structure or ground state is in some doubt; see the notes after the results.", "structure": {"cell": {"a": 3.179, "b": 12.642, "c": 5.488}, "sites": [["W", "2a", 0, 0, 0], ["Mo", "2b", 0.5, 0, 0.4978], ["S", "4d", 0, 0.1233, 0.3319], ["S", "4e", 0.5, 0.1231, 0.8329]], "relaxed_in": "r²SCAN+rVV10", "starting_structure": "a calculated one from the Open Quantum Materials Database"}, "values": {"host_band_gap_eV": 1.53, "stable_charges": null, "transition_levels": [{"charges": "+1/0", "above_valence_band_eV": null, "below_conduction_band_eV": null}, {"charges": "0/-1", "above_valence_band_eV": 0.57, "below_conduction_band_eV": 0.96}, {"charges": "-1/-2", "above_valence_band_eV": 1.06, "below_conduction_band_eV": 0.48}]}, "ground_state": {"method": "r²SCAN+rVV10", "program": "our DFT code", "energy_above_hull_meV_per_atom": 3, "magnetic_order": "none"}, "notes_on_the_results": {"notes": ["VASP then ran HSE06 on six of the defect's structures and on the perfect cell, with the atoms held. Those are the states that were stable in r²SCAN or might become so, and the hybrid hasn't tested any other charge. The valence-band top is the perfect cell's highest level, moved by r²SCAN's step from its k-point to the true top, and the gap of 1.5 eV is HSE06's by our DFT code. These values leave out spin–orbit coupling, which narrows the ground state's gap by 0.04 eV.", "The level (0/−1) lies 0.57 eV above the valence-band top and 0.96 eV below the conduction-band bottom. (−1/−2) lies 1.06 eV above the valence-band top and 0.48 eV below the conduction-band bottom.", "At a charge of −2, with two unpaired electrons and 56% of the atoms' spin on two Mo and one Ni, it has 5 S at 2.19 to 2.54 Å, where W had 6 S at 2.40 Å (of which 1 S is now 3.23 Å away), and lies 0.6 Å off the site. At a charge of −1, with one unpaired electron and 66% of the atoms' spin on three Mo, it has 5 S at 2.19 to 2.40 Å, where W had 6 S at 2.40 Å (of which 1 S is now 3.24 Å away), and lies 0.6 Å off the site. At a charge of 0, with two unpaired electrons and 66% of the atoms' spin on three Mo, it has 5 S at 2.20 to 2.40 Å, where W had 6 S at 2.40 Å (of which 1 S is now 3.21 Å away), and lies 0.6 Å off the site. At a charge of +1, with one unpaired electron and 65% of the atoms' spin on two Mo, it has 5 S at 2.20 to 2.38 Å, where W had 6 S at 2.40 Å (of which 1 S is now 3.23 Å away), and lies 0.5 Å off the site.", "Where a closed shell's last filled and first empty orbitals lay close in energy and were at least partly localised, our DFT code relaxed it in r²SCAN+rVV10 both without spin and as a triplet. For the charge of +2, where they lay 0.36 eV apart, the triplet lies 0.19 eV higher than the closed shell. So the spin at +2 is unsure in r²SCAN+rVV10. For the charge of −2, where they lay 0.39 eV apart, the triplet was then relaxed in VASP too, and there it lies 0.04 eV higher than the closed shell. So the spin at −2 is unsure in r²SCAN+rVV10. Our DFT code then ran HSE06 on both spins, each held at its own structure in r²SCAN+rVV10. The higher spin's energy is VASP's for the closed shell plus our DFT code's difference, and its atoms' spins are our DFT code's, by Hirshfeld's partition. In HSE06 the triplet at +2 is 0.15 eV higher than the closed shell. That is too near for HSE06 to settle the spin. In HSE06 the triplet at −2 is 0.06 eV lower than the closed shell, and takes its place. That is too near for HSE06 to settle the spin. No state with opposed spins and no net moment was sought.", "Where Ni has a partly filled d or f shell, its levels are less sure, since its structures and spins are r²SCAN's, and a hybrid too can misplace such a shell. Not every starting structure settled in the search for a distortion that traps a hole at a charge of −2, so a lower state at a charge of −1 may have been missed.", "With two or more holes, this defect may have a lower structure than the search found, since the atoms around it can then bond or move in more ways than were tried. So the values that this is likeliest to change aren't given, and the others are for the structures that were found.", "The remaining notes are on the crystal's structure and ground state.", "The crystal's relaxation moved far from the starting structure."]}, "run_times": {"this_property": ["Our DFT code, r²SCAN single point, 2 runs (6 atoms): 4 s (105 k-points) and 7 s (324 k-points) on 4 vCPUs (AMD EPYC).", "Our DFT code, r²SCAN single point with band energies, 4 runs (6 atoms): from 5 s (105 k-points, bands at 39 k-points) to 9 s (243 k-points, bands at 4 k-points) on 4 vCPUs (AMD EPYC), summing to 31 s.", "Our DFT code, HSE06 single point with band energies (6 atoms, 150 k-points, bands at 4 k-points): 50 s on 16 vCPUs (AMD EPYC).", "Our DFT code, r²SCAN DFPT Γ-point phonons, permittivity and Born charges with their ground state (6 atoms, 168 k-points, further k-points of its own for the field's response): 18 s on 16 vCPUs (AMD EPYC).", "pydefect, finite-size charge corrections, 54 runs: 2 to 4 s each on 4 vCPUs (AMD EPYC), summing to 2.1 min.", "Our DFT code, r²SCAN+rVV10 relaxation of a supercell's atoms, to compare its spins, 4 runs (54 atoms, 1 k-point): from 68 s (2 steps) to 6.6 min (spin-polarised, 6 steps) on 4 vCPUs (Intel Xeon), summing to 11 min.", "Our DFT code, HSE06 single point of a supercell, to compare its spins, 4 runs (54 atoms, 1 k-point): from 3.5 min to 9.4 min (spin-polarised) on 4 vCPUs (Intel Xeon), summing to 24 min.", "Its runs, timed or not, include those on the perfect crystal, and the semilocal search for the defect's structures."]}}